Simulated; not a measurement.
{"material": "amorphous La₂O₃", "defect": "Ti in place of La", "method": "These results are calculated by density functional theory, in the hybrid HSE06 unless a key names another functional. The film is modelled by 6 periodic cells, with no surface, which were chosen from 9 for a low energy and a wide gap. First the learned potential PET-MAD-S 1.6 quenched them from the melt at about 400 K/ps, with springs to keep hot anions from pairing. r²SCAN then aged each by keeping whichever of over 100 local disturbances lowered it, and r²SCAN+rVV10 relaxed it to zero stress. Plain r²SCAN then relaxed its atoms once more. Each site is a random La atom of a cell. The film only relaxes about the defect, and isn't melted or annealed with it, so an impurity that was there during growth may be bonded otherwise. Our plane-wave PAW DFT code relaxed each charge at fixed volume and spin, first in r²SCAN (500 eV) from distorted starts and from the neighbouring charges' structures, and then in HSE06 (450 eV) from the best of those, at Γ. Spin–orbit coupling and zero-point motion are left out. Charged cells have Kumagai and Oba's correction, and vertical levels that of Gake et al., both in our own code, with the film's dielectric constants from perturbation theory in r²SCAN, at Γ in one to three of its cells. A carrier that is trapped away from the defect gets a point charge of its own, even in a neutral cell. Where such a neutral has one pair and no spin, the defect's point charge is shifted by the dipole of the ions' moves. With a distant carrier the correction is rough, and can be off by more than the error stated below.", "known_error": "In our tests, mostly on vacancies, H and main-group guests in oxides and nitrides, a site's thermodynamic level in HSE06 moved by 0.05 eV in VASP at the same structures (root mean square), by 0.2 in a cell four times as large, and by 0.2 with 60% more starts, which moved a mean of six sites by 0.1. Most hardly moved, and a few by 1 eV or more. Those starts moved HSE06's vertical levels by 0.4 eV, and formation energies in both HSE06 and r²SCAN by 0.2, apart from two sites in Si₃N₄. Where we compared them, HSE06's gaps of such cells lay from about 1.5 eV under measured ones (SiO₂ and AlN) to about 1 over (Nb₂O₅), so whether a level near an edge is in a real film's gap isn't settled.", "check_against_measurements": "In HSE06, eleven vertical levels in amorphous oxides were 0.9 eV from measured absorption, photoemission and detrapping energies (root mean square), which misses our bar of 0.6, though an absorption also has the attraction that these leave out. The error in a change was 1.2 eV, against 2.1 for predicting none. HSE06's thermodynamic levels in two silicate glasses failed against redox potentials in melts: under 80% of pairs were in order, and changes were worse than predicting none. A melt compensates each charge and these cells don't, and the errors follow the defect's charge, by about 1 eV for each unit.", "definitions": "A level is the Fermi level at which two relaxed charges are equal in energy, whatever barrier lies between them. A vertical level keeps the atoms of its first charge, and has no attraction between electron and hole. Each method's edges are its own highest filled and lowest empty levels of the same cell with nothing added. They can be tail states, and they and the film's own traps can lie on the miscoordinated atoms that a fast quench leaves. U is the level at which a charge gains an electron less that at which it loses one. It is given only at sites where every carrier is on or beside the defect, and the spin on the Ti changes in both steps with no bond between anions made or broken, so its mean needn't be the difference of the mean levels. A carrier counts as spread if under about half of it lies in a sphere of 15 atoms' volume. So small a cell can't hold a shallow, hydrogen-like state. A state with no unpaired electron is spin-restricted. Some vertical levels' final states were also tried with two unpaired electrons, of parallel or opposed spins, and the lowest that is on or beside the defect counts. Each method has its own state of each charge, which is the lowest that it found before any correction, except that one with a spread carrier has to be 0.7 eV lower to count, and one with a carrier trapped elsewhere 0.5 eV. Charges that weren't tried can be lower, as the film itself can trap further carriers. A bond is any contact within 0.45 Å of the covalent radii's sum that no third atom bridges at over 80°. But two cations, or two anions, that have two N or O neighbours in common count as bonded only if they share a filled orbital near the gap. Formation energies have the Fermi level at the method's own valence edge, and exchange atoms with ω-Ti and double hcp La. They leave out what the glass itself gained, where undoing the defect shows a gain. If the Ti held all the change, its formal valence would be the charge plus 3. An atom's spin or share is that in its Voronoi cell. Where a state lists contacts between the film's cations, two that have an N or O neighbour in common appear only if they share a filled orbital near the gap. A real bond can be missing from that list.", "charges_tried": ["+1", "0", "−1"], "site": "5 of 6", "place_angstrom": [1.46, 9.87, 4.12], "bonds_of_the_La_that_was_there_in_r2scan": "O at 2.41, O at 2.46, O at 2.46, O at 2.48, O at 2.57, O at 2.65, O at 2.67 Å", "the_host_cells_atoms_by_number_of_bonds_in_r2scan": {"La": {"5": 8, "6": 17, "7": 15, "8": 2}, "O": {"3": 3, "4": 47, "5": 12, "6": 1}}, "structure_before_relaxing_made_from_the_r2scan_host": {"lattice_angstrom": [[12.421, 0.421, 0.186], [0.425, 12.312, 0.241], [0.185, 0.238, 12.143]], "positions_angstrom": {"La1": [4.16, 7.69, 5.84], "La2": [9.65, 11.9, 9.86], "La3": [10.95, 7.91, 4.19], "La4": [7.41, 8.99, 4.88], "La5": [0.98, 8.54, 7.6], "La6": [1.62, 6.64, 2.17], "La7": [3.49, 9.17, 10.96], "La8": [10.35, 8.55, 9.67], "La9": [2.48, 11.75, 0.96], "La10": [3.89, 10.97, 7.68], "La11": [0.43, 1.17, 6.45], "La12": [2.88, 1.97, 9.9], "La13": [11.09, 0.85, 3.43], "La14": [5.96, 11.67, 10.76], "La15": [8.38, 11.49, 2.75], "La16": [4.83, 6.02, 12.04], "La17": [8.47, 5.75, 6.68], "La18": [6.52, 2.39, 9.13], "La19": [6.88, 8.6, 8.55], "La20": [10.77, 6.17, 0.32], "La21": [4.8, 8.68, 2.32], "La22": [4.47, 5.54, 8.35], "La23": [11.04, 4.44, 4.1], "La24": [4.81, 12.5, 3.65], "La25": [1.34, 4.95, 6.2], "La26": [11.62, 10.38, 1.04], "La27": [1.58, 5.58, 10.2], "La28": [1.01, 11.6, 9.94], "La29": [7.2, 2.44, 3.92], "La30": [7.65, 8.65, 12.23], "La31": [7.83, 6.08, 2.73], "La32": [10.48, 10.85, 6.29], "La33": [9.29, 2.31, 6.63], "La34": [1.57, 3.12, 1.08], "La35": [8.09, 5.39, 10.48], "La36": [11.13, 4.41, 8.86], "La37": [4.08, 2.4, 6.28], "La38": [5.24, 2.47, 0.69], "La39": [7.07, 12.0, 6.69], "La40": [11.02, 2.14, 12.18], "La41": [4.62, 4.96, 3.65], "O42": [3.0, 7.71, 3.79], "O43": [6.21, 4.19, 10.94], "O44": [0.93, 1.55, 11.61], "O45": [8.65, 6.51, 12.48], "O46": [6.22, 6.57, 7.38], "O47": [10.91, 5.13, 6.61], "O48": [0.17, 11.58, 5.33], "O49": [8.94, 6.93, 8.77], "O50": [10.26, 6.12, 2.58], "O51": [5.58, 9.43, 6.55], "O52": [8.47, 3.92, 8.38], "O53": [4.4, 3.28, 8.46], "O54": [2.92, 3.92, 11.28], "O55": [3.86, 4.99, 5.91], "O56": [12.84, 6.0, 4.26], "O57": [6.54, 7.21, 10.6], "O58": [2.16, 9.82, 9.03], "O59": [6.74, 2.1, 6.32], "O60": [6.37, 0.97, 2.03], "O61": [1.81, 2.81, 5.64], "O62": [5.86, 7.16, 4.21], "O63": [1.36, 10.24, 11.85], "O64": [5.23, 9.75, 0.22], "O65": [5.13, 9.86, 9.39], "O66": [8.86, 0.67, 4.42], "O67": [4.46, 12.48, 5.9], "O68": [12.52, 8.84, 2.68], "O69": [11.47, 10.37, 8.65], "O70": [3.43, 11.86, 10.85], "O71": [0.65, 5.27, 0.39], "O72": [5.96, 6.87, 1.39], "O73": [3.56, 6.82, 10.21], "O74": [2.58, 9.47, 6.21], "O75": [9.76, 10.01, 4.17], "O76": [1.96, 0.55, 8.1], "O77": [4.83, 2.62, 4.08], "O78": [1.05, 4.01, 8.54], "O79": [11.15, 2.11, 8.19], "O80": [6.52, 4.14, 2.39], "O81": [6.75, 11.35, 4.43], "O82": [8.04, 13.15, 10.68], "O83": [10.39, 4.28, 11.19], "O84": [0.61, 11.32, 2.32], "O85": [4.95, 1.61, 10.93], "O86": [12.11, 9.07, 5.85], "O87": [11.63, 2.87, 2.13], "O88": [8.2, 9.97, 10.22], "O89": [8.64, 4.17, 4.69], "O90": [7.45, 9.22, 2.36], "O91": [10.29, 12.47, 1.75], "O92": [10.29, 8.6, -0.15], "O93": [3.28, 4.7, 1.86], "O94": [2.38, 6.64, 7.57], "O95": [11.16, 2.42, 5.19], "O96": [3.21, 1.4, 1.52], "O97": [11.44, 12.35, 11.29], "O98": [5.79, 12.6, 8.54], "O99": [9.22, 12.53, 7.67], "O100": [3.27, 7.61, 0.82], "O101": [3.46, 10.71, 2.91], "O102": [8.82, 7.14, 4.86], "O103": [11.84, 6.82, 9.96], "O104": [8.43, 9.8, 6.94], "Ti105": [1.46, 9.87, 4.12]}}, "gap_in_hse06_ev": 4.7, "gap_in_r2scan_ev": 3.69, "levels": [{"charges": "+1/0", "above_valence_edge_in_hse06_ev": 3.13, "below_conduction_edge_in_hse06_ev": 1.57, "above_valence_edge_in_r2scan_ev": 2.56}, {"charges": "0/−1", "above_valence_edge_in_hse06_ev": 3.68, "below_conduction_edge_in_hse06_ev": 1.02, "above_valence_edge_in_r2scan_ev": 2.79}], "vertical_levels": [{"from_charge": "0", "to_charge": "+1", "above_valence_edge_in_hse06_ev": 1.36, "below_conduction_edge_in_hse06_ev": 3.34}, {"from_charge": "0", "to_charge": "−1", "above_valence_edge_in_hse06_ev": 4.6, "below_conduction_edge_in_hse06_ev": 0.09}, {"from_charge": "−1", "to_charge": "0", "above_valence_edge_in_hse06_ev": 2.83, "below_conduction_edge_in_hse06_ev": 1.87}], "u_by_charge_in_hse06_ev": {"0": 0.55}, "states_in_hse06": [{"charge": "+1", "unpaired_electrons": 0, "lowest_of_the_charges_tried_at_fermi_levels": "below 3.13 eV", "formation_energy_in_r2scan_ev": -0.8, "correction_included_in_hse06_ev": -0.04, "bonds_of_the_added_Ti": "O at 1.79, O at 1.81, O at 1.83, O at 1.86 Å", "other_minima": [{"uncorrected_energy_over_this_in_hse06_ev": 0.06, "unpaired_electrons": 0}], "unpaired_electrons_tried_in_either_method": [0], "starts": {"HSE06": 2, "r²SCAN": 8}, "largest_force_ev_per_angstrom": 0.032, "relaxed_positions_of_atoms_that_moved_over_0.15_angstrom": {"La1": [4.1, 7.76, 5.71], "La5": [0.9, 8.67, 7.4], "La7": [3.33, 9.14, 10.86], "La9": [2.7, 11.65, 0.84], "La10": [3.9, 11.11, 7.77], "La11": [0.54, 1.44, 6.46], "La13": [11.2, 0.71, 3.49], "La20": [10.88, 6.49, 0.52], "La22": [4.42, 5.61, 8.21], "La25": [1.29, 5.1, 6.16], "La32": [10.24, 10.73, 6.32], "O42": [3.23, 7.23, 3.63], "O43": [6.33, 4.16, 11.07], "O48": [1.18, 12.02, 5.02], "O50": [10.15, 5.91, 2.66], "O51": [5.43, 9.48, 6.57], "O58": [2.09, 9.96, 8.88], "O61": [1.87, 3.01, 5.6], "O64": [4.57, 10.16, 0.41], "O68": [11.96, 8.13, 1.94], "O70": [3.37, 11.95, 10.73], "O71": [0.62, 5.1, 0.43], "O74": [2.28, 9.47, 5.67], "O75": [9.62, 9.94, 4.16], "O83": [10.34, 4.12, 11.14], "O84": [0.55, 10.43, 2.94], "O86": [11.66, 8.89, 6.07], "O87": [11.71, 2.63, 2.22], "O88": [8.04, 9.98, 10.19], "O89": [8.69, 4.1, 4.82], "O90": [7.29, 9.39, 2.22], "O91": [10.51, 12.3, 1.81], "O92": [10.11, 8.81, -0.28], "O94": [2.39, 6.87, 7.34], "O95": [11.15, 2.26, 5.22], "O101": [3.33, 10.79, 3.2], "O103": [11.84, 6.91, 10.13], "Ti105": [1.82, 10.55, 4.22]}}, {"charge": "0", "unpaired_electrons": 1, "carriers": "on or beside the defect", "lowest_of_the_charges_tried_at_fermi_levels": "above 3.13 eV and below 3.68 eV", "formation_energy_in_r2scan_ev": 1.76, "bonds_of_the_added_Ti": "O at 1.93, O at 1.93, O at 1.94, O at 1.95 Å", "atoms_with_most_spin": [{"atom": "Ti105", "spin": 0.85}], "unpaired_electrons_tried_in_either_method": [1], "starts": {"HSE06": 2, "r²SCAN": 10}, "largest_force_ev_per_angstrom": 0.01, "relaxed_positions_of_atoms_that_moved_over_0.15_angstrom": {"La1": [4.16, 7.79, 5.71], "La5": [1.0, 8.79, 7.25], "La7": [3.36, 9.14, 10.86], "La8": [10.44, 8.49, 9.51], "La9": [2.63, 11.6, 0.92], "La20": [10.9, 6.58, 0.54], "La22": [4.39, 5.59, 8.2], "La35": [8.23, 5.36, 10.54], "O42": [3.27, 7.16, 3.65], "O43": [6.34, 4.17, 11.07], "O45": [8.79, 6.6, 12.49], "O48": [0.46, 11.46, 5.3], "O50": [10.16, 5.97, 2.68], "O58": [2.15, 9.91, 8.89], "O62": [5.96, 7.27, 4.16], "O64": [4.61, 10.12, 0.39], "O68": [12.01, 8.22, 2.01], "O71": [0.61, 5.13, 0.46], "O74": [2.52, 9.61, 5.71], "O78": [1.08, 4.21, 8.51], "O83": [10.31, 4.04, 11.08], "O84": [0.78, 10.96, 2.59], "O86": [11.56, 8.72, 6.24], "O87": [11.69, 2.69, 2.21], "O90": [7.34, 9.41, 2.21], "O91": [10.43, 12.33, 1.77], "O92": [10.17, 8.81, -0.32], "O94": [2.41, 6.91, 7.26], "O101": [3.42, 10.69, 3.17], "O103": [11.8, 6.84, 10.19], "Ti105": [1.79, 10.59, 4.2]}}, {"charge": "−1", "unpaired_electrons": 0, "carriers": "on or beside the defect", "lowest_of_the_charges_tried_at_fermi_levels": "above 3.68 eV", "formation_energy_in_r2scan_ev": 4.55, "correction_included_in_hse06_ev": 0.16, "bonds_of_the_added_Ti": "O at 1.95, O at 1.96, O at 1.98, O at 1.98 Å", "other_minima": [{"uncorrected_energy_over_this_in_hse06_ev": 0.48, "unpaired_electrons": 2}], "unpaired_electrons_tried_in_either_method": [0, 2], "starts": {"HSE06": 2, "r²SCAN": 11}, "largest_force_ev_per_angstrom": 0.036, "relaxed_positions_of_atoms_that_moved_over_0.15_angstrom": {"La1": [4.12, 7.87, 5.65], "La2": [9.59, 11.74, 9.91], "La5": [0.99, 8.98, 7.06], "La7": [3.33, 9.16, 10.81], "La8": [10.59, 8.41, 9.3], "La9": [2.62, 11.61, 0.9], "La11": [0.57, 1.13, 6.27], "La13": [11.13, 0.68, 3.43], "La16": [4.92, 6.05, 11.9], "La20": [10.91, 6.62, 0.52], "La22": [4.41, 5.63, 8.14], "La25": [1.29, 5.1, 6.18], "La27": [1.58, 5.56, 10.36], "La28": [0.96, 11.7, 9.83], "La30": [7.81, 8.64, 12.13], "La35": [8.27, 5.35, 10.53], "La36": [11.26, 4.23, 8.86], "O42": [3.3, 7.15, 3.6], "O43": [6.39, 4.17, 11.08], "O45": [8.81, 6.58, 12.48], "O48": [0.28, 11.18, 5.3], "O50": [10.18, 6.0, 2.69], "O58": [2.11, 9.94, 8.83], "O62": [5.97, 7.3, 4.13], "O64": [4.58, 10.1, 0.32], "O67": [4.63, 12.58, 5.97], "O68": [11.96, 8.24, 1.98], "O69": [11.52, 10.55, 8.61], "O70": [3.33, 11.97, 10.7], "O71": [0.62, 5.15, 0.49], "O72": [6.01, 6.95, 1.27], "O73": [3.55, 6.78, 10.06], "O74": [2.67, 9.84, 5.71], "O76": [2.01, 0.67, 7.99], "O78": [1.16, 4.24, 8.53], "O79": [11.37, 2.05, 8.1], "O83": [10.32, 4.0, 11.04], "O84": [0.79, 11.07, 2.52], "O86": [11.39, 8.59, 6.48], "O87": [11.65, 2.71, 2.21], "O88": [7.92, 10.07, 10.23], "O89": [8.73, 4.08, 4.81], "O90": [7.37, 9.41, 2.13], "O91": [10.39, 12.31, 1.77], "O92": [10.18, 8.84, -0.49], "O94": [2.36, 7.05, 7.13], "O95": [11.18, 2.26, 5.16], "O100": [3.22, 7.54, 0.66], "O101": [3.42, 10.62, 3.07], "O103": [11.81, 6.78, 10.18], "Ti105": [1.78, 10.64, 4.14]}}]}